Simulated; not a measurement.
{"formula": "Pt5AgGe", "space_group": "P4/mmm", "property": "relaxed structure and formation energy", "method": {"name": "r²SCAN", "program": "our DFT code", "known_error": "On alloys and other crystals with few anions or none in our tests, it missed measured formation enthalpies by 0.05 eV per atom and volumes by 1.5% on average. Its competing phases and elements may have used any of our builds. Put on one zero, their energies agreed within 0.13 meV per atom in nine of ten, but about one magnetic run in fifty ended in another state."}, "notes": ["A learned potential took the relaxation's first steps, and DFT finished it. No distortion of lower symmetry was looked for, except any that an order of spins or orbitals brings, so the crystal may be unstable against one.", "The values with spin–orbit coupling rest on a further run, with no atom moved. All the others leave it out. In our tests on six compounds, our DFT code and VASP differed by 0.01 eV per atom on average in the coupling's effect on the formation energy.", "The hull is built from a list of measured and predicted phases of these elements, in the same method. Most of those were relaxed by a learned potential and then loosely by DFT, which in a few left the potential's cell as it was.", "In our tests the cohesive energies of 22 transition metals missed by 0.4 eV per atom on average, and a compound carries its elements' errors in proportion.", "The states at the Fermi level are averaged over about 0.1 eV.", "A label such as Pt1 counts that element's sites, in the structure's order.", "The formation energy is relative to fcc Pt, fcc Ag and diamond Ge.", "Our list of phases has no other structure of this formula, so none was compared."], "values": {"formation_energy_eV_per_atom": -0.16, "energy_above_hull_meV_per_atom": 46, "cohesive_energy_eV_per_atom": 5.18, "band_gap_eV": 0.0, "states_at_fermi_level_per_eV_per_atom": 0.67, "unenhanced_sommerfeld_coefficient_mJ_per_K2_per_mol_of_atoms": 1.58, "density_g_per_cm3": 17.02, "volume_Å3_per_atom": 16.11, "magnetic_order": "none", "formation_energy_with_spin_orbit_eV_per_atom": -0.131, "band_gap_with_spin_orbit_eV": 0.0, "states_at_fermi_level_with_spin_orbit_per_eV_per_atom": 0.63, "dimensions_of_bonding": 3, "is_polar": false, "nearest_neighbours_Å": {"Pt–Ge": 2.52, "Pt–Ag": 2.78}, "neighbours": {"Pt1": "4 Ag at 2.78 Å and 8 Pt at 2.86 Å [cuboctahedron]", "Pt2": "2 Ge at 2.52 Å (103° apart), 7 Pt (4 at 2.78, 2 at 2.86 and 1 at 3.15 Å) and 2 Ag at 2.86 Å", "Ag": "12 Pt (4 at 2.78 and 8 at 2.86 Å) [cuboctahedron]", "Ge": "8 Pt at 2.52 Å [cube]"}, "shortest_distances_of_other_pairs_Å": {"Ag–Ag": 3.93, "Ge–Ge": 3.93}, "lowest_mixture_of_other_formulas": [{"formula": "Pt2Ge", "space_group": "I4/mmm", "share_of_atoms": 0.429, "formation_energy_eV_per_atom": -0.428, "structure_is_by_analogy": true}, {"formula": "PtAg", "space_group": "R-3m", "share_of_atoms": 0.286, "formation_energy_eV_per_atom": -0.082, "structure_is_from": "the Materials Project"}, {"formula": "Pt", "share_of_atoms": 0.286}], "energy_above_that_mixture_meV_per_atom": 46}, "structure": {"cell": {"a": 3.931, "c": 7.296}, "sites": [["Pt", "1a", 0, 0, 0], ["Pt", "4i", 0, 0.5, 0.2841], ["Ag", "1c", 0.5, 0.5, 0], ["Ge", "1b", 0, 0, 0.5]], "relaxed_in": "r²SCAN", "before_relaxation": {"source": "a calculated one from the Alexandria database", "space_group": "P4/mmm", "cell": {"a": 3.974, "c": 7.34}, "sites": [["Pt", "1a", 0, 0, 0], ["Pt", "4i", 0, 0.5, 0.2834], ["Ag", "1c", 0.5, 0.5, 0], ["Ge", "1b", 0, 0, 0.5]]}}, "notes_on_the_results": {"notes": ["No lower state came from starting with parallel or opposed spins."]}, "run_times": {"relaxation_and_ground_state": ["The learned potential PET-MAD, first guess at the structure, which DFT may not use (7 atoms): 15 s on 4 vCPUs (AMD EPYC).", "Our DFT code, r²SCAN single point, 12 runs: from 6 s (7 atoms, 294 k-points, light settings) to 42 s (14 atoms, 196 k-points, spin-polarised, light settings) on 4 vCPUs, summing to 3.5 min.", "Our DFT code, r²SCAN single point (14 atoms, 192 k-points, spin-polarised, light settings): 12 s on 16 vCPUs (AMD EPYC).", "Our DFT code, r²SCAN relaxation (7 atoms, 384 k-points, 6 steps): 19 s on 4 vCPUs (AMD EPYC).", "Our DFT code, r²SCAN single point with band energies (7 atoms, 384 k-points, bands at 175 k-points): 12 s on 4 vCPUs (AMD EPYC).", "Our DFT code, r²SCAN single point with density of states (7 atoms, 216 k-points, 1,728-point k-mesh for the density of states): 43 s on 4 vCPUs (Intel Xeon).", "Our DFT code, r²SCAN+SOC single point with density of states (7 atoms, 216 k-points, 1,728-point k-mesh for the density of states): 18 s on 16 vCPUs (AMD EPYC).", "Together these used 28 vCPU-minutes."]}}